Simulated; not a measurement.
{"film": "amorphous silicon oxycarbide with 9% C and no H", "guest": "Mn", "charge": "+1", "method": "Plane-wave PAW DFT in our DFT code, at Γ, in fixed periodic cells with one added atom of the guest. Many starts were proposed by a learned potential, and r²SCAN found every structure here, with a cutoff of 330 eV, coarse grids and a held total spin. Energies are single points at those structures, with a free spin and the program's search for lower electronic states, in r²SCAN, r²SCAN+rVV10 and PBEsol at 570 eV, and in HSE06 and DD-PBE0 at 510 eV. (The cutoffs are smooth, and the program's warnings quote their upper ends, 10% higher.) Another method may prefer another site, spin or path than r²SCAN's. DD-PBE0 is PBE0 with 1/ε∞ of exact exchange, here 0.39. A full shell with a wide gap was tested for a magnetic state only in r²SCAN. There is no spin–orbit coupling, and no thermal or zero-point term. A cell's highest filled and lowest empty Kohn–Sham levels are given where they lie at the guest, shifted for its images, which can put them outside the gap.", "cells": "The film is modelled by 5 periodic cells, with no surface, which were chosen from 12 for a low energy and a wide gap. Each was built from chosen groups, with no dangling bond, by Wooten, Winer and Weaire's bond switching on our own rough springs, at a chosen 2.3 g/cm³, so its chemistry is assumed, and a deposited film has more defects. The learned potential PET-MAD-S 1.6 then relaxed each, with or without a brief anneal, and kept whichever of 50 or more local disturbances lowered it, and r²SCAN+rVV10 relaxed it to zero stress. This record uses 3 of them.", "check_against_measurements": "This film and charge haven't been checked. In the method's main check, which it missed, singly charged ions' barriers in SiO₂ and As₂Se₃ were about a quarter too low. Six looser comparisons were from 56% too low to 31% too high, and four disputed or doubtful measurements were missed by factors of 2 to 9.", "known_errors": "Cells' barriers scatter by a median 21% of their mean. A missed chain leaves a barrier too high, and a missed site too low. Searched twice as hard from another seed, 11 barriers under 2.8 eV moved by a mean of 7% (37% at worst). Higher ones are usually too high: 11 moved by a mean of 12% (39% at worst), mostly downwards. The RPA, at r²SCAN's structures, differed from 113 full shells' barriers by a mean of 4%, and VASP's r²SCAN from 14 barriers by 1%. In cells four times as large, 9 barriers at charge +1 moved by a mean of 1.4%, and 3 other saddles weren't found again. Real films have rarer and deeper traps, and other defects, than a few small cells do.", "film_alone": {"atoms_in_a_cell": {"Si": 42, "C": 10, "O": 64}, "density_g_per_cm3": 2.38, "r²SCAN_permittivity_at_Γ_as_a_median_of_three_cells": {"static": 4.67, "optical": 2.57}, "gap_at_Γ_eV": {"r²SCAN": 5.34, "r²SCAN+rVV10": 5.29, "PBEsol": 4.69, "HSE06": 6.15, "DD-PBE0": 8.11}}, "definitions": "A cell's barrier is the highest top on the lowest chain of hops found that takes the guest from its lowest site to a site at least 10 Å away, and counts from the lowest site. The search, in r²SCAN, pulled the guest from the low sites in many directions, ran elastic bands between some of them, converged the saddles that mattered, and relaxed to both sides of each. The other methods were run only at the first site and r²SCAN's one or two highest tops, so they can miss their own highest. It's that atom's own barrier, with no field and no other defect. The charge is the whole cell's, and the barrier has no correction for its images. The film's strain energy is that of its atoms as they stand, with the guest taken away, over the untouched film. Its lasting change compares the last site with the first, each emptied and relaxed. Two of the film's atoms count as bonded up to 0.33 Å over their covalent radii's sum, unless both are Si, Ge, B or P and they share two or more N, O or C neighbours. A bond is listed as broken or made only if their distance also changes by over 0.5 Å, and a metal's contacts with metals, Si or Ge aren't listed.", "this_charge's_mean_energy_over_the_stablest_at_mid-gap_eV": {"r²SCAN": 0.5, "HSE06": 0.49}, "mean_barrier_eV": {"r²SCAN": 1.34, "r²SCAN+rVV10": 1.34, "PBEsol": 1.36, "HSE06": 1.25, "DD-PBE0": 1.18}, "methods_spread_percent_of_r²SCAN's": 13, "methods_agree_on_the_cells'_order": true, "rates": {"about": "log₁₀ of the rate a second of such a move, from each method's mean barrier, with an assumed prefactor of 10¹³ a second, no field, and the film and the charge unchanged. An error of 0.2 eV is 1.5 powers of ten at 400 °C.", "100 °C": {"r²SCAN": -5.1, "r²SCAN+rVV10": -5.1, "PBEsol": -5.4, "HSE06": -3.9, "DD-PBE0": -2.9, "r²SCAN's_slowest_and_fastest_cells": [-14.4, 4.3]}, "400 °C": {"r²SCAN": 3.0, "r²SCAN+rVV10": 3.0, "PBEsol": 2.8, "HSE06": 3.6, "DD-PBE0": 4.2, "r²SCAN's_slowest_and_fastest_cells": [-2.2, 8.2]}}, "by_cell": {"cell 1": {"search": "257 pulls and 9 bands met 59 sites and 34 converged saddles, in 7,042 force calls, of which the last 3,759 gained little or nothing.", "barrier_eV": {"r²SCAN": 1.36, "r²SCAN+rVV10": 1.32, "PBEsol": 1.48, "HSE06": 1.24, "DD-PBE0": 1.16}, "r²SCAN": {"lowest_site": {"film's_bonds_changed": {"broken": {"Si–O": 1}}, "neighbours_Å": "O 1.76, O 2.03, Si 2.53", "guest's_Bader_charge_e": 1.27, "cell's_moment_μB": 4.0, "guest's_Hirshfeld_moment_μB": 4.08, "highest_filled_level": {"over_the_film's_valence_edge_eV": -0.35, "share_on_the_guest": 0.27}, "lowest_empty_level": {"over_the_film's_valence_edge_eV": 2.05, "share_on_the_guest": 0.37}, "film's_strain_energy_eV": 3.97, "atoms_within_3.6_Å_of_the_guest_xyz": "O 1.51 0.11 0.89; O -0.92 0.85 -1.59; Si -1.24 -0.65 2.10; O -1.95 1.77 0.45; Si -1.28 2.39 -0.91; O 0.16 2.96 -0.40; Si 2.37 -0.12 2.25; O -2.72 -0.95 1.56; Si -1.75 0.13 -2.85; C -1.33 0.92 3.13; Si -1.86 2.30 2.01"}, "highest_top": {"distance_from_the_lowest_site_Å": 8.7, "film's_bonds_changed_since_then": {"made": {"Si–O": 1}}, "guest's_Bader_charge_e": 1.54, "cell's_moment_μB": 4.0, "guest's_Hirshfeld_moment_μB": 4.56, "lowest_empty_level": {"over_the_film's_valence_edge_eV": 3.21, "share_on_the_guest": 0.84}, "film's_strain_energy_eV": 3.79, "atoms_within_3.6_Å_of_the_guest_xyz": "O -0.89 1.78 -0.19; O 0.74 0.47 -1.82; O -0.48 -1.58 1.19; O 1.70 -1.50 0.14; Si -0.35 1.88 -1.92; Si 1.06 -1.95 1.58; O -1.56 0.33 2.40; O 2.52 1.31 0.62; O -2.96 -0.19 -0.43; Si -1.66 -1.27 2.30; O -1.93 1.25 -2.36; Si 2.35 0.29 -2.42; O 1.65 -1.13 2.81; Si -1.99 2.91 0.41; Si 2.14 2.87 0.27"}, "hops": [{"top_eV": 0.76, "neighbours_at_the_top_Å": "O 1.90, O 2.06", "next_site_eV": 0.16, "neighbours_there_Å": "O 1.83, O 2.23, O 2.37, Si 2.68", "guest_moves_Å": 1.1, "film's_largest_move_Å": 1.8}, {"top_eV": 0.61, "neighbours_at_the_top_Å": "O 2.07", "next_site_eV": 0.41, "neighbours_there_Å": "O 2.26, O 2.28, O 2.29", "guest_moves_Å": 5.7, "film's_largest_move_Å": 0.9, "lesser_sites_passed": 2}, {"top_eV": 1.29, "neighbours_at_the_top_Å": "O 2.01, O 2.17, O 2.31, O 2.46, O 2.64", "next_site_eV": 1.11, "guest_moves_Å": 2.6, "film's_largest_move_Å": 0.6, "lesser_sites_passed": 1}, {"top_eV": 1.36, "next_site_eV": 0.76, "neighbours_there_Å": "O 2.11, O 2.16, O 2.17, O 2.18, O 2.35", "guest_moves_Å": 2.3, "film's_largest_move_Å": 0.5}, {"top_eV": 1.09, "neighbours_at_the_top_Å": "O 1.93, O 2.19, O 2.27, O 2.56", "next_site_eV": 0.58, "neighbours_there_Å": "O 1.81, O 2.08, Si 2.33", "guest_moves_Å": 2.2, "film's_largest_move_Å": 0.8}], "film's_bonds_changed_at_the_end": {"broken": {"Si–O": 1}, "made": {"Si–O": 1}}, "lasting_change_in_the_film_eV": 0.0}}, "cell 2": {"search": "129 pulls and 11 bands met 35 sites and 17 converged saddles, in 4,988 force calls, of which the last 3,774 gained little or nothing.", "barrier_eV": {"r²SCAN": 0.64, "r²SCAN+rVV10": 0.67, "PBEsol": 0.64, "HSE06": 0.67, "DD-PBE0": 0.72}, "r²SCAN": {"lowest_site": {"film's_bonds_changed": "none", "neighbours_Å": "O 2.27, O 2.34, O 2.44", "guest's_Bader_charge_e": 0.91, "cell's_moment_μB": 6.0, "guest's_Hirshfeld_moment_μB": 5.65, "highest_filled_level": {"over_the_film's_valence_edge_eV": 1.62, "share_on_the_guest": 0.75}, "lowest_empty_level": {"over_the_film's_valence_edge_eV": 3.49, "share_on_the_guest": 0.91}, "film's_strain_energy_eV": 0.49}, "highest_top": {"distance_from_the_lowest_site_Å": 7.8, "film's_bonds_changed_since_then": "none", "neighbours_Å": "O 2.39", "guest's_Bader_charge_e": 0.95, "cell's_moment_μB": 6.0, "guest's_Hirshfeld_moment_μB": 5.59, "highest_filled_level": {"over_the_film's_valence_edge_eV": 1.15, "share_on_the_guest": 0.67}, "lowest_empty_level": {"over_the_film's_valence_edge_eV": 2.86, "share_on_the_guest": 0.94}, "film's_strain_energy_eV": 0.39}, "hops": [{"top_eV": 0.63, "neighbours_at_the_top_Å": "O 2.15", "next_site_eV": 0.27, "neighbours_there_Å": "O 2.34, O 2.40, O 2.45", "guest_moves_Å": 5.9, "film's_largest_move_Å": 0.2, "lesser_sites_passed": 2}, {"top_eV": 0.64, "top_is": "a site with next to no barrier beside it", "neighbours_at_the_top_Å": "O 2.39", "next_site_eV": 0.33, "neighbours_there_Å": "O 2.31, O 2.33, O 2.51", "guest_moves_Å": 4.5, "film's_largest_move_Å": 0.2, "lesser_sites_passed": 1}, {"top_eV": 0.61, "neighbours_at_the_top_Å": "O 2.17", "next_site_eV": 0.43, "neighbours_there_Å": "O 2.32, O 2.35, O 2.38", "guest_moves_Å": 3.1, "film's_largest_move_Å": 0.3}, {"top_eV": 0.6, "neighbours_at_the_top_Å": "O 2.20", "next_site_eV": 0.4, "neighbours_there_Å": "O 2.23, O 2.44, O 2.50", "guest_moves_Å": 4.2, "film's_largest_move_Å": 0.3, "lesser_sites_passed": 1}, {"top_eV": 0.53, "neighbours_at_the_top_Å": "O 2.20, O 2.47", "next_site_eV": 0.35, "neighbours_there_Å": "O 2.14, O 2.36", "guest_moves_Å": 4.0, "film's_largest_move_Å": 0.1}, {"top_eV": 0.45, "neighbours_at_the_top_Å": "O 2.28, O 2.47, O 2.59, O 2.62", "next_site_eV": 0.37, "neighbours_there_Å": "O 2.23, O 2.27", "guest_moves_Å": 2.6, "film's_largest_move_Å": 0.1}], "film's_bonds_changed_at_the_end": "none", "lasting_change_in_the_film_eV": 0.0}}, "cell 3": {"search": "12 paths that a learned potential proposed, 217 pulls (8 of them drawing together atoms of the film that had lost a bond) and 40 bands met 96 sites and 31 converged saddles, in 9,991 force calls, of which the last 3,753 gained little or nothing.", "barrier_eV": {"PBEsol": 1.96, "HSE06": 1.84, "DD-PBE0": 1.65}, "r²SCAN": {"lowest_site": {"film's_bonds_changed": {"broken": {"Si–C": 2}}, "neighbours_Å": "O 2.04, O 2.05, C 2.08, C 2.09", "guest's_Bader_charge_e": 1.48, "cell's_moment_μB": 4.0, "guest's_Hirshfeld_moment_μB": 3.97, "highest_filled_level": {"over_the_film's_valence_edge_eV": -0.39, "share_on_the_guest": 0.05}, "lowest_empty_level": {"over_the_film's_valence_edge_eV": 1.77, "share_on_the_guest": 0.36}, "film's_strain_energy_eV": 3.92}, "highest_top": {"distance_from_the_lowest_site_Å": 0.3, "film's_bonds_changed_since_then": {"made": {"Si–O": 1}}, "neighbours_Å": "C 2.15, C 2.19, O 2.21, O 2.54, Si 2.65", "guest's_Bader_charge_e": 1.3, "cell's_moment_μB": 4.0, "guest's_Hirshfeld_moment_μB": 4.42, "highest_filled_level": {"over_the_film's_valence_edge_eV": 0.98, "share_on_the_guest": 0.04}, "lowest_empty_level": {"over_the_film's_valence_edge_eV": 2.8, "share_on_the_guest": 0.51}, "film's_strain_energy_eV": 4.07, "atoms_within_3.6_Å_of_the_guest_xyz": "C -2.15 -0.05 -0.11; C 0.36 2.09 0.54; O -0.56 -2.04 0.62; O 1.71 -1.01 1.58; Si 1.88 0.60 1.76; O -1.09 1.74 -1.92; Si -2.23 -1.74 0.48; Si -2.15 0.45 -1.87; Si -0.96 2.77 -0.63; Si -0.16 2.06 2.35; O 1.90 -2.42 -0.72; Si -2.72 1.24 1.10; O 0.85 0.92 2.98; O -1.68 1.47 2.39; O -1.49 -0.75 -2.84; Si 2.33 -2.32 0.84; Si 1.95 3.00 0.33"}, "hops": [{"neighbours_at_the_top_Å": "C 2.15, C 2.19, O 2.21, O 2.54, Si 2.65", "next_site_eV": 1.2, "neighbours_there_Å": "C 2.09, C 2.15, O 2.24, Si 2.38", "guest_moves_Å": 0.3, "film's_largest_move_Å": 1.2}, {"top_eV": 1.66, "neighbours_at_the_top_Å": "C 2.06, O 2.18, Si 2.38, O 2.54", "next_site_eV": 1.41, "neighbours_there_Å": "C 2.26, O 2.28, O 2.29, O 2.31, Si 2.38", "guest_moves_Å": 1.8, "film's_largest_move_Å": 2.0, "lesser_sites_passed": 1}, {"top_eV": 1.94, "neighbours_at_the_top_Å": "O 2.07, O 2.20", "next_site_eV": 1.31, "neighbours_there_Å": "O 2.08, O 2.14, O 2.33, O 2.58", "guest_moves_Å": 3.1, "film's_largest_move_Å": 0.3, "lesser_sites_passed": 2}, {"top_eV": 1.14, "neighbours_at_the_top_Å": "O 2.10, O 2.21", "next_site_eV": 1.46, "neighbours_there_Å": "O 2.07, O 2.27, O 2.33", "guest_moves_Å": 4.5, "film's_largest_move_Å": 0.3}, {"top_eV": 1.07, "neighbours_at_the_top_Å": "O 2.26, O 2.44, O 2.55, O 2.64", "next_site_eV": 1.16, "neighbours_there_Å": "O 2.08, O 2.16, O 2.39, O 2.51", "guest_moves_Å": 5.6, "film's_largest_move_Å": 0.2, "lesser_sites_passed": 2}, {"top_eV": 1.43, "neighbours_at_the_top_Å": "O 1.89, O 1.98", "next_site_eV": 1.28, "neighbours_there_Å": "O 2.08, O 2.21, O 2.21", "guest_moves_Å": 2.7, "film's_largest_move_Å": 0.3}], "film's_bonds_changed_at_the_end": {"made": {"Si–C": 2}}, "lasting_change_in_the_film_eV": -2.81}}}, "doubts": ["Some of these results are doubtful; see the notes after them."], "notes_on_the_results": {"doubts": ["At the highest top in cell 1, in PBEsol, an electron lies in the film, away from the guest.", "In the single step over the highest top in cell 3, one of the film's atoms moves 1.2 Å, and the guest only 0.3 Å. That may be what frees the guest, or a lower chain may avoid it."]}, "run_times": ["further relaxations at one charge, in r²SCAN at the searches' cutoff, in our DFT code, 3 runs (117 atoms): 147 to 173 s each on one H100.", "a stretch of the search for hops, in r²SCAN at the searches' cutoff, in our DFT code, 4 runs (117 atoms): 818 to 1,902 s each on one H100.", "single points in r²SCAN, with the search for lower states, in our DFT code, 10 runs (116 to 117 atoms): 167 to 896 s each on 8 vCPUs (AMD EPYC 9755).", "single points in r²SCAN, then r²SCAN+rVV10, then PBEsol, with the search for lower states, in our DFT code, 9 runs (117 atoms): 210 to 572 s each on 8 vCPUs (AMD EPYC 9755).", "single points in HSE06, then DD-PBE0, with the search for lower states, in our DFT code, 9 runs (117 atoms): 30 to 40 s each on one H100.", "relaxations of the film with the guest taken out, in r²SCAN at the searches' cutoff, in our DFT code, 3 runs (116 atoms): 178 to 187 s each on 4 vCPUs (AMD EPYC 9755).", "searches for saddles and their ends with a learned potential, and not DFT, 2 runs (117 atoms): 219 to 544 s each on one shared H100.", "saddles from proposed paths, in r²SCAN at the searches' cutoff, in our DFT code (117 atoms): 628 s on one H100."]}